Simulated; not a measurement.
{"formula": "YGaSn", "space_group": "I4_1md", "property": "relaxed structure and formation energy", "method": {"name": "r²SCAN", "program": "dft", "known_error": "On alloys and other crystals with few anions or none in our tests, it missed measured formation enthalpies by 0.05 eV per atom and volumes by 1.5% on average. Its competing phases and elements may have used any of our builds. Put on one zero, their energies agreed within 0.13 meV per atom in nine of ten, but about one magnetic run in fifty ended in another state."}, "notes": ["The values with spin–orbit coupling rest on a further run, with no atom moved. All the others leave it out.", "The hull is built from a list of measured and predicted phases of these elements, in the same method. Most of those were relaxed by a learned potential and then loosely by DFT, which in a few left the potential's cell as it was.", "In our tests the cohesive energies of 22 transition metals missed by 0.4 eV per atom on average, and a compound carries its elements' errors in proportion.", "The states at the Fermi level are averaged over about 0.1 eV.", "The formation energy is relative to hcp Y (ferromagnetic in r²SCAN, unlike the real metal; the moments lower that metal by about 40 meV per Y atom), α-Ga and grey Sn.", "Our list of phases has no other structure of this formula, so none was compared.", "r²SCAN puts grey tin, the reference for Sn, about 0.1 eV per atom too far below white tin, the metal (against the real difference in Mehl et al., arXiv:2010.07168). So a metal's formation energy can be about 0.1 eV too high for each Sn atom, as our fit to measured intermetallics also finds, with a wide scatter. That changes its energy above the hull only where elemental Sn is a competing phase."], "structure": {"cell": {"a": 4.232, "c": 16.224}, "sites": [["Y", "4a", 0, 0, 0], ["Ga", "4a", 0, 0, 0.4251], ["Sn", "4a", 0, 0, 0.5849]], "relaxed_in": "r²SCAN", "before_relaxation": {"source": "a guess, made by putting other elements into a structure that a learned potential had relaxed, and scaling its cell", "space_group": "I4_1md", "cell": {"a": 4.392, "c": 14.798}, "sites": [["Y", "4a", 0, 0, 0], ["Ga", "4a", 0, 0, 0.4169], ["Sn", "4a", 0, 0, 0.584]]}}, "values": {"formation_energy_eV_per_atom": -0.516, "energy_above_hull_meV_per_atom": 190, "cohesive_energy_eV_per_atom": 3.92, "band_gap_eV": 0.0, "states_at_fermi_level_per_eV_per_atom": 0.41, "unenhanced_sommerfeld_coefficient_mJ_per_K2_per_mol_of_atoms": 0.97, "density_g_per_cm3": 6.34, "volume_Å3_per_atom": 24.21, "magnetic_order": "none", "formation_energy_with_spin_orbit_eV_per_atom": -0.517, "band_gap_with_spin_orbit_eV": 0.0, "states_at_fermi_level_with_spin_orbit_per_eV_per_atom": 0.41, "dimensions_of_bonding": 3, "is_polar": true, "nearest_neighbours_Å": {"Ga–Sn": 2.57, "Y–Ga": 3.23}, "neighbours": {"Y": "6 Ga (4 at 3.23 and 2 at 3.54 Å) and 6 Sn (4 at 3.29 and 2 at 3.41 Å)", "Ga": "3 Sn (2 at 2.57 and 1 at 2.59 Å) and 6 Y (4 at 3.23 and 2 at 3.54 Å)", "Sn": "3 Ga (2 at 2.57 and 1 at 2.59 Å) and 6 Y (4 at 3.29 and 2 at 3.41 Å)"}, "lowest_mixture_of_other_formulas": [{"formula": "YGa2", "space_group": "P6/mmm", "share_of_atoms": 0.5, "formation_energy_eV_per_atom": -0.773, "structure_is_from": "the Materials Project"}, {"formula": "YSn2", "space_group": "Cmcm", "share_of_atoms": 0.5, "formation_energy_eV_per_atom": -0.639, "structure_is_from": "the Materials Project"}], "energy_above_that_mixture_meV_per_atom": 190}, "notes_on_the_results": {"notes": ["DFT reaches this structure both by itself and after a learned potential has taken the relaxation's first steps. No distortion of lower symmetry was looked for, except any that an order of spins or orbitals brings, so the crystal may be unstable against one.", "No lower state came from starting with parallel spins."]}, "run_times": {"relaxation_and_ground_state": ["The learned potential PET-MAD, first guess at the structure, which DFT may not use (6 atoms): 14 s on 4 vCPUs (AMD EPYC).", "r²SCAN single point, 6 runs (6 atoms): from 10 s (64 k-points, spin-polarised) to 14 s (576 k-points) on 4 vCPUs (AMD EPYC), summing to 71 s.", "r²SCAN relaxation, 3 runs (6 atoms): from 10 s (243 k-points, 2 steps) to 24 s (243 k-points, 8 steps) on 4 vCPUs (AMD EPYC), summing to 45 s.", "r²SCAN relaxation (6 atoms, 576 k-points, 7 steps): 11 s on 16 vCPUs (AMD EPYC).", "r²SCAN single point with band energies (6 atoms, 400 k-points, bands at 157 k-points): 29 s on 4 vCPUs (AMD EPYC).", "r²SCAN single point with density of states (6 atoms, 147 k-points, 1,176-point k-mesh for the density of states): 17 s on 4 vCPUs (AMD EPYC).", "r²SCAN+SOC single point with density of states (6 atoms, 147 k-points, 1,176-point k-mesh for the density of states): 16 s on 16 vCPUs (AMD EPYC).", "Together these used 19 vCPU-minutes."]}}